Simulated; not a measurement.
{"formula": "Ni2RhTe3", "space_group": "P2_1/m", "property": "Bader charges", "method": {"name": "r²SCAN+rVV10, with Bader's analysis of the density", "program": "our DFT code", "known_error": "In our tests on over 100 crystals, our DFT code's and VASP's mean charges of an element differed by 0.01 e in the median, and by about 0.3 e at most, in perchlorates, where our DFT code's match a calculation with all the electrons."}, "notes": ["A Bader charge is not an oxidation state: in a salt it's usually smaller, and in an alloy it also counts how the atoms share the space.", "Our own script averages the atoms' charges, and gives any maximum of the density on a bond between two like atoms of a non-metal or metalloid to those atoms.", "Electrons between the atoms, as in an electride, count as an atom's unless the density has a maximum there.", "The values leave out spin–orbit coupling.", "The remaining notes are on the crystal's structure and ground state.", "r²SCAN+rVV10 can give a metal moments that are too large, or that the real one lacks, and can choose the wrong order."], "values": {"mean_charges_e": {"Ni": 0.07, "Rh": -0.19, "Te": 0.02}, "mean_basin_volumes_Å3": {"Ni": 12.2, "Rh": 16.5, "Te": 28.8}}, "structure": {"cell": {"a": 7.306, "b": 3.646, "c": 9.925, "beta": 105.8}, "sites": [["Ni", "2e", 0.0446, 0.25, 0.4258], ["Ni", "2e", 0.5912, 0.25, 0.0878], ["Rh", "2e", 0.2282, 0.25, 0.7048], ["Te", "2e", 0.5927, 0.25, 0.8353], ["Te", "2e", 0.7188, 0.25, 0.4859], ["Te", "2e", 0.9446, 0.25, 0.1709]], "relaxed_in": "r²SCAN+rVV10", "starting_structure": "a calculated one from the Alexandria database"}, "ground_state": {"method": "r²SCAN+rVV10", "program": "our DFT code", "energy_above_hull_meV_per_atom": 75, "magnetic_order": "antiferromagnetic"}, "run_times": {"this_property": ["Our DFT code, r²SCAN+rVV10 single point with Bader charges (24 atoms, 198 k-points, spin-polarised): 4.0 min on 16 vCPUs (Intel Xeon)."]}}